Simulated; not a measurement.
{"formula": "Sr2Ca3Ga2", "space_group": "C2/m", "property": "magnetic moments under pressure", "method": {"name": "r²SCAN, from cells of slightly less and more volume with the shape and atoms relaxed, at 0 K", "program": "dft", "known_error": "In our tests of r²SCAN on three strongly magnetic metals, the net moment's fall with pressure was within 12% of the measured one in two of them, but three times too small in YFe₂, and in 29 crystals whose d ln m/d ln V was 1 or more, another meta-GGA found no magnetic order in half, and typically differed by a factor of two in the rest."}, "caution": "The crystal's structure or ground state is in some doubt; see the notes after the results.", "structure": {"cell": {"a": 13.603, "b": 4.206, "c": 9.568, "beta": 114.15}, "sites": [["Sr", "4i", 0.3432, 0, 0.1904], ["Ca", "2a", 0, 0, 0], ["Ca", "4i", 0.1286, 0, 0.4336], ["Ga", "4i", 0.3303, 0, 0.7812]], "relaxed_in": "r²SCAN", "starting_structure": "a calculated one from the Alexandria database"}, "values": {"log_moment_slope_with_log_volume": -0.55, "hydrostatic_bulk_modulus_GPa": 22.5}, "ground_state": {"method": "r²SCAN", "program": "dft", "energy_above_hull_meV_per_atom": 50, "magnetic_order": "ferrimagnetic"}, "notes_on_the_results": {"notes": ["With 2% less and more volume (steps of 0.02 in ln V), and the shape and atoms relaxed, in the same magnetic order, the pressure changes by +0.47 and −0.43 GPa, which is a bulk modulus of 22.5 GPa. Each 1% of volume changes a by 0.32%, b by 0.39% and c by 0.31%, and the angles too.", "The integral of the spin density's size, which is 0.21 μB per atom, changes by +1.00% when squeezed and by −1.21% when stretched, so d ln m/d ln V is −0.55. The net moment changes by +0.035 and −0.037 μB per formula unit.", "The remaining notes are on the crystal's structure and ground state.", "DFT often gives a metal weak moments that the real one lacks, so this one's may not be real."]}, "run_times": {"this_property": ["r²SCAN relaxation in a fixed cell, 9 runs (7 atoms, 432 k-points, spin-polarised): from 20 s (1 step) to 96 s (4 steps) on 16 vCPUs, summing to 6.8 min."]}}